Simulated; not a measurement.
{"series": "Capture at the levels of Al_In–Mg_In in bixbyite In₂O₃", "what_changes": "the charge", "about": "These values are gathered from the members' own records, and the series may have further members that aren't given here. A pair of members is compared in the methods that have both. The methods disagree on it if two put it in opposite orders, each by more than any stated margin, and it's otherwise too close to tell if one is within that margin. Signs are counted likewise. A percentage is null where the mean size is within the margin. Agreement between methods doesn't show that they're right.", "quantities": [{"quantity": "the level above the valence band, in eV", "methods_and_checks": ["DFT, in supercells of 120 to 224 sites, with the screened hybrid HSE06, r²SCAN with 1/ε∞ of exact exchange (DD-r²SCAN), the middle-range hybrid HISS and plain r²SCAN. Each has its own band edges and its own curves, along the line between the two charges' minima. A small v is a vacancy. HSE06's levels passed their lab check, missing 55 measured ones, mostly in Si, Ge and GaN, by 0.13 eV on average (10% of the gap), while HISS's and r²SCAN's failed it. HSE06's differences within a host missed by 0.14 eV, nearly their own mean size, its only three in oxides were about 0.4 eV too shallow, and no gate oxide or silicon nitride was checked."], "members": [{"member": "(+2/+1)", "note": "It lies on site 1 of In's 2 kinds (6 O at a mean 2.18 Å in the crystal) and site 2 of In's 2 kinds (6 O at a mean 2.19 Å in the crystal). Its own record has further notes. Its +1 is a form that was reached from a neighbouring charge, 0.15 eV (6% of the gap) under the search's, and other members may have such a form uncounted. The search for starts, in HSE06 or r²SCAN, met a state well under its own lowest Al_In–Mg_In(+2), at this charge or another, in which the host had rearranged further or another defect had formed. That state wasn't taken as a start. The search for starts, in HSE06 or r²SCAN, met a state well under its own lowest Al_In–Mg_In(+1), at this charge or another, in which the host had rearranged further or another defect had formed. That state wasn't taken as a start.", "HSE06": 0.1, "DD-r²SCAN": 0.58, "HISS": 0.49}, {"member": "(0/-1)", "note": "It lies on site 1 of In's 2 kinds (6 O at a mean 2.18 Å in the crystal) and site 2 of In's 2 kinds (6 O at a mean 2.19 Å in the crystal). Its own record has further notes. The search for starts, in HSE06 or r²SCAN, met a state well under its own lowest Al_In–Mg_In(0), at this charge or another, in which the host had rearranged further or another defect had formed. That state wasn't taken as a start.", "HSE06": 0.95, "DD-r²SCAN": 1.5, "HISS": 1.45, "r²SCAN": 0.38}], "agreement": {"margin": 0.03, "all methods": {"on_each_member's_sign": {"disagree": 0}, "on_each_pair's_order": {"disagree": 0}}, "DD-r²SCAN against HSE06": {"on_each_member's_sign": {"disagree": 0}, "on_each_pair's_order": {"disagree": 0}, "mean_difference": 0.515, "mean_absolute_difference_as_percent_of_the_mean_size": 98.1, "mean_absolute_difference_in_changes_between_members_as_percent_of_their_mean_size": 8.2}, "HISS against HSE06": {"on_each_member's_sign": {"disagree": 0}, "on_each_pair's_order": {"disagree": 0}, "mean_difference": 0.445, "mean_absolute_difference_as_percent_of_the_mean_size": 84.8, "mean_absolute_difference_in_changes_between_members_as_percent_of_their_mean_size": 12.9}}}, {"quantity": "the mean of the two charges' relaxation energies, in eV", "methods_and_checks": ["DFT, in supercells of 120 to 224 sites, with the screened hybrid HSE06, r²SCAN with 1/ε∞ of exact exchange (DD-r²SCAN), the middle-range hybrid HISS and plain r²SCAN. Each has its own band edges and its own curves, along the line between the two charges' minima. A small v is a vacancy. These missed their lab check: 20 in HSE06, mostly in GaN, were too large by 0.17 eV on average (53% of their mean), as an offset and not a factor, though changes within a host were good to 28%."], "members": [{"member": "(+2/+1)", "note": "It lies on site 1 of In's 2 kinds (6 O at a mean 2.18 Å in the crystal) and site 2 of In's 2 kinds (6 O at a mean 2.19 Å in the crystal). Its own record has further notes. Its +1 is a form that was reached from a neighbouring charge, 0.15 eV (6% of the gap) under the search's, and other members may have such a form uncounted. HSE06's, DD-r²SCAN's and HISS's rest on an extended curve.", "HSE06": 1.13, "DD-r²SCAN": 1.21, "HISS": 1.37}, {"member": "(0/-1)", "note": "It lies on site 1 of In's 2 kinds (6 O at a mean 2.18 Å in the crystal) and site 2 of In's 2 kinds (6 O at a mean 2.19 Å in the crystal). Its own record has further notes. HSE06's and r²SCAN's rest on an extended curve.", "HSE06": 1.11, "DD-r²SCAN": 1.25, "HISS": 1.4, "r²SCAN": 0.74}], "agreement": {"margin": 0.03, "all methods": {"on_each_member's_sign": {"disagree": 0}, "on_each_pair's_order": {"agree": 0, "disagree": 0}}, "DD-r²SCAN against HSE06": {"on_each_member's_sign": {"disagree": 0}, "on_each_pair's_order": {"agree": 0, "disagree": 0}, "mean_difference": 0.11, "mean_absolute_difference_as_percent_of_the_mean_size": 9.8, "mean_absolute_difference_in_changes_between_members_as_percent_of_their_mean_size": null}, "HISS against HSE06": {"on_each_member's_sign": {"disagree": 0}, "on_each_pair's_order": {"agree": 0, "disagree": 0}, "mean_difference": 0.265, "mean_absolute_difference_as_percent_of_the_mean_size": 23.7, "mean_absolute_difference_in_changes_between_members_as_percent_of_their_mean_size": null}}}, {"quantity": "the classical barrier to capturing an electron, in eV, where the level is in the gap and the curves give one under 2.5", "methods_and_checks": ["DFT, in supercells of 120 to 224 sites, with the screened hybrid HSE06, r²SCAN with 1/ε∞ of exact exchange (DD-r²SCAN), the middle-range hybrid HISS and plain r²SCAN. Each has its own band edges and its own curves, along the line between the two charges' minima. A small v is a vacancy. These missed their lab check: half of 16 in HSE06 were 0.12 to 2.3 eV where the measured activation energy is under 0.09, so a high one doesn't show that the real capture is slow."], "members": [{"member": "(+2/+1)", "note": "It lies on site 1 of In's 2 kinds (6 O at a mean 2.18 Å in the crystal) and site 2 of In's 2 kinds (6 O at a mean 2.19 Å in the crystal). Its own record has further notes. Its +1 is a form that was reached from a neighbouring charge, 0.15 eV (6% of the gap) under the search's, and other members may have such a form uncounted. HSE06's, DD-r²SCAN's and HISS's rest on an extended curve."}, {"member": "(0/-1)", "note": "It lies on site 1 of In's 2 kinds (6 O at a mean 2.18 Å in the crystal) and site 2 of In's 2 kinds (6 O at a mean 2.19 Å in the crystal). Its own record has further notes.", "HSE06": 0.03, "DD-r²SCAN": 0.08, "HISS": 0.07, "r²SCAN": 0.03}]}, {"quantity": "the classical barrier to capturing a hole, in eV, where the level is in the gap and the curves give one under 2.5", "methods_and_checks": ["DFT, in supercells of 120 to 224 sites, with the screened hybrid HSE06, r²SCAN with 1/ε∞ of exact exchange (DD-r²SCAN), the middle-range hybrid HISS and plain r²SCAN. Each has its own band edges and its own curves, along the line between the two charges' minima. A small v is a vacancy. These missed their lab check: half of 16 in HSE06 were 0.12 to 2.3 eV where the measured activation energy is under 0.09, so a high one doesn't show that the real capture is slow."], "members": [{"member": "(+2/+1)", "note": "It lies on site 1 of In's 2 kinds (6 O at a mean 2.18 Å in the crystal) and site 2 of In's 2 kinds (6 O at a mean 2.19 Å in the crystal). Its own record has further notes. Its +1 is a form that was reached from a neighbouring charge, 0.15 eV (6% of the gap) under the search's, and other members may have such a form uncounted. HSE06's and DD-r²SCAN's rest on an extended curve.", "DD-r²SCAN": 0.06}, {"member": "(0/-1)", "note": "It lies on site 1 of In's 2 kinds (6 O at a mean 2.18 Å in the crystal) and site 2 of In's 2 kinds (6 O at a mean 2.19 Å in the crystal). Its own record has further notes. HSE06's, DD-r²SCAN's, HISS's and r²SCAN's rest on an extended curve.", "HSE06": 0.0, "DD-r²SCAN": 0.02, "HISS": 0.0, "r²SCAN": 0.02}]}]}